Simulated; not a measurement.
{"formula": "InBi", "space_group": "Immm", "property": "optical response and colour of a metal", "method": {"name": "r²SCAN+rVV10", "program": "dft", "known_error": "In our tests on 21 metals, its reflectance near 633 nm missed the measured one by 4 percentage points in the median, but by 19 to 28 in copper, TiN and AuAl₂, and in an earlier test by 38 in VN."}, "notes": ["The spectrum is that of independent particles, without local fields or spin–orbit coupling. The free electrons' damping isn't calculated, but taken as 0.1 eV. The transitions between bands are smeared by 0.1 eV, and their lifetimes, which would smooth peaks and dips, are left out.", "A reflectance is a flat surface's at normal incidence, and the colour is that of its mirror reflection in daylight. They and ε are means over polarisations. The film is free-standing and has that mean ε, and the sunlight is AM1.5G. The sphere is far smaller than the wavelength, and a value for a range is a mean over photon energy.", "The lowest plasmon is taken as the first energy at which ε₁ rises through zero with an ε₂ under 2, or under 5 if that zero is sharp. The strongest peak of energy loss can lie far higher. Over 8 eV ε₁ often grazes zero, so the plasmon can be many eV wide, and another zero could have counted. Its energy hasn't been tested against measurement."], "caution": "The crystal's structure or ground state is in some doubt; see the notes after the results.", "structure": {"cell": {"a": 3.355, "b": 5.623, "c": 6.215}, "sites": [["In", "2a", 0, 0, 0], ["Bi", "2c", 0.5, 0.5, 0]], "relaxed_in": "r²SCAN+rVV10", "starting_structure": "a calculated one from the Alexandria database"}, "values": {"unscreened_plasma_energy_of_free_electrons_eV": 7.93, "least_unscreened_plasma_energy_over_polarisations_eV": 7.68, "polarisation_of_plasmon_and_onset": "none, as they are those of the mean ε", "lowest_plasmon_eV": 12.38, "interband_onset_eV": null, "reflectance_percent": {"450 nm": 82, "550 nm": 80, "633 nm": 78, "650 nm": 77}, "permittivity_at_633_nm": {"ε1": -29, "ε2": 39}, "interband_ε2": {"0.5 eV": 22, "0.75 eV": 28, "1 eV": 34, "1.25 eV": 39, "1.5 eV": 48, "2 eV": 35, "3 eV": 8.1, "5 eV": 3.2}, "plasmonic_quality_−ε1/ε2_at_633_nm": 0.75, "colour_CIELAB": {"L*": 92, "a*": -1, "b*": -2, "C*": 2}, "sunlight_absorbed_by_an_opaque_piece_percent": 22, "daylight_through_a_10_nm_film_percent": 11, "width_of_hyperbolic_range_eV": 0.0, "absorption_of_a_small_sphere_in_water_um2_per_um3": {"400 to 700 nm": 6.4, "700 to 1350 nm": 2.9}, "mean_interband_ε2_from_800_to_2500_nm": 35}, "ground_state": {"method": "r²SCAN+rVV10", "program": "dft", "energy_above_hull_meV_per_atom": 35, "magnetic_order": "none"}, "notes_on_the_results": {"notes": ["The free electrons' plasma energy is 7.93 eV (7.9 along a, 7.7 along b and 8.2 along c). With the transitions between bands, the lowest plasmon lies at 12.38 eV, where the mean ε₁ rises through zero and ε₂, with the free electrons' part, is 0.43.", "Up to 8 eV, the mean ε₂ of the transitions between bands has local peaks of 50 at 1.6 eV and 4.4 at 5.4 eV. It is already over 1 at 0.3 eV, the lowest energy that is looked at, so no onset is given. A clear window, in which it stays under 1 just above the plasmon, is looked for only where the plasmon lies under 5 eV.", "Between 0.5 and 5 eV, a small sphere of it in water absorbs with its most prominent peak at 4.77 eV, where its cross-section for each volume is 180 μm² per μm³ and ε is −3.1 + 2.0i for the polarisation that absorbs most. The sphere's plasmon needs ε₁ near −3.5 and a small ε₂.", "The remaining notes are on the crystal's structure and ground state.", "The crystal's relaxation began in space group Pmmn with 4 atoms in the primitive cell, and ended within 0.03 Å of the higher symmetry of space group Immm.", "The crystal lies 35 meV per atom above another structure of this formula, one from the Materials Project in space group F-43m.", "Another structure of this formula, a measured one (COD 9008957) in space group P4/nmm, lies 22 meV per atom below the crystal."]}, "run_times": {"this_property": ["r²SCAN+rVV10 single point with independent-particle optics (2 atoms, 1,215 k-points, 32 bands, k·p interpolation between the k-points): 27 s on 4 vCPUs (AMD EPYC)."]}}